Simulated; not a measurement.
{"formula": "Ca2Mg3Ga2", "space_group": "C2/m", "property": "plasma frequency and Fermi velocity", "method": {"name": "r²SCAN", "program": "The DFT code and BoltzTraP2 26.3.1", "known_error": "In our tests on 28 metals, its plasma frequencies missed the measured ones by 13% in the median and were mostly too high, most of all in the magnets Fe and FeSn, at 1.7 and 2.6 times the measured."}, "notes": ["BoltzTraP2 interpolated the bands from 2658 irreducible k-points. The sums over the Fermi surface are at 300 K, without spin–orbit coupling. The plasma frequency is Drude's, unscreened. All electrons are taken to have one mean free path λ, which isn't calculated. Correlations that make electrons heavier are left out."], "values": {"plasma_frequency_eV": 4.34, "rms_fermi_velocity_1e5_m_per_s": 6.38, "resistivity_times_mean_free_path_1e-16_ohm_m2": 17.8, "lowest_plasma_frequency_eV": 2.68, "highest_plasma_frequency_eV": 5.18, "resistivity_times_mean_free_path_along_best_axis_1e-16_ohm_m2": 14.1, "resistivity_times_mean_free_path_along_worst_axis_1e-16_ohm_m2": 36.9}, "structure": {"cell": {"a": 10.817, "b": 4.546, "c": 7.167, "beta": 101.82}, "sites": [["Ca", "4i", 0.3752, 0, 0.6406], ["Mg", "2a", 0, 0, 0], ["Mg", "4i", 0.3171, 0, 0.1306], ["Ga", "4i", 0.0882, 0, 0.6621]], "relaxed_in": "r²SCAN", "starting_structure": "a calculated one from the Alexandria database"}, "ground_state": {"method": "r²SCAN", "program": "dft", "energy_above_hull_meV_per_atom": 33, "magnetic_order": "none"}, "notes_on_the_results": {"notes": ["The plasma frequency is 5.18 eV at 22° from [101], 4.75 along b and 2.68 along [10−1], with a root mean square of 4.34. On their own k-mesh, these sums have 0.44 states per eV and atom at the Fermi level.", "The resistivity times λ is 14.1 × 10⁻¹⁶ Ω m² along b, 14.3 at 21° from [101] and 36.9 at 3° from [10−1], with a harmonic mean of 17.8."]}, "run_times": {"this_property": ["r²SCAN single point with band energies, 7 runs (7 atoms, 288 k-points): from 6 s (bands at 320 k-points) to 25 s (bands at 2,658 k-points) on 16 vCPUs, summing to 87 s.", "BoltzTraP2, band interpolation and Boltzmann transport, 4 runs (7 atoms): from 5 s (5 bands, 134 irreducible k-points) to 41 s (6 bands, 2,658 irreducible k-points) on 4 vCPUs (AMD EPYC), summing to 64 s.", "Together these used 27 vCPU-minutes."]}}